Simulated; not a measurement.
{"formula": "Nb4C2SbS", "space_group": "P-6m2", "property": "relaxed structure and formation energy", "method": {"name": "r²SCAN", "program": "dft", "known_error": "On compounds other than oxides and halides in our tests, it missed measured formation enthalpies by 0.06 eV per atom and volumes by 1.6% on average. Its competing phases and elements may have used any of our builds. Put on one zero, their energies agreed within 0.13 meV per atom in nine of ten, but about one magnetic run in fifty ended in another state."}, "notes": ["A learned potential took the relaxation's first steps, and DFT finished it. No distortion of lower symmetry was looked for, except any that an order of spins or orbitals brings, so the crystal may be unstable against one.", "The values with spin–orbit coupling rest on a further run, with no atom moved. All the others leave it out.", "The hull is built from a list of measured and predicted phases of these elements, in the same method. Most of those were relaxed by a learned potential and then loosely by DFT, which in a few left the potential's cell as it was.", "In our tests the cohesive energies of 22 transition metals missed by 0.4 eV per atom on average, and a compound carries its elements' errors in proportion.", "The states at the Fermi level are averaged over about 0.1 eV.", "A label such as Nb1 counts that element's sites, in the structure's order.", "Our list of phases has no other structure of this formula, so none was compared."], "values": {"formation_energy_eV_per_atom": -0.712, "energy_above_hull_meV_per_atom": 39, "cohesive_energy_eV_per_atom": 6.52, "band_gap_eV": 0.0, "states_at_fermi_level_per_eV_per_atom": 0.45, "unenhanced_sommerfeld_coefficient_mJ_per_K2_per_mol_of_atoms": 1.06, "density_g_per_cm3": 7.69, "volume_Å3_per_atom": 14.84, "magnetic_order": "none", "formation_energy_with_spin_orbit_eV_per_atom": -0.712, "band_gap_with_spin_orbit_eV": 0.0, "states_at_fermi_level_with_spin_orbit_per_eV_per_atom": 0.45, "dimensions_of_bonding": 3, "is_polar": false, "nearest_neighbours_Å": {"Nb–C": 2.2, "Nb–S": 2.61, "Nb–Sb": 2.92}, "neighbours": {"Nb1": "3 C at 2.23 Å, 3 S at 2.61 Å and 10 Nb (3 at 2.92, 6 at 3.34 and 1 at 3.51 Å) [NbC₃S₃ octahedron, angles 80 to 97°]", "Nb2": "3 C at 2.20 Å, 9 Nb (3 at 2.92 and 6 at 3.34 Å) and 3 Sb at 2.92 Å", "C": "6 Nb (3 at 2.20 and 3 at 2.23 Å)", "Sb": "6 Nb at 2.92 Å and 6 Sb at 3.34 Å", "S": "6 Nb at 2.61 Å"}, "lowest_mixture_of_other_formulas": [{"formula": "Nb6C5", "space_group": "P3_112", "share_of_atoms": 0.55, "formation_energy_eV_per_atom": -0.702, "structure_is_by_analogy": true}, {"formula": "Nb3S4", "space_group": "P6_3/m", "share_of_atoms": 0.219, "formation_energy_eV_per_atom": -1.303, "structure_is_from": "the Materials Project"}, {"formula": "Nb5Sb4", "space_group": "I4/m", "share_of_atoms": 0.131, "formation_energy_eV_per_atom": -0.367, "structure_is_from": "the Materials Project"}, {"formula": "NbSb2", "space_group": "C2/m", "share_of_atoms": 0.1, "formation_energy_eV_per_atom": -0.319, "structure_is_from": "the Materials Project"}], "energy_above_that_mixture_meV_per_atom": 39}, "structure": {"cell": {"a": 3.343, "c": 12.269}, "sites": [["Nb", "2g", 0, 0, 0.357], ["Nb", "2h", "1/3", "2/3", 0.1788], ["C", "2i", "2/3", "1/3", 0.2652], ["Sb", "1a", 0, 0, 0], ["S", "1d", "1/3", "2/3", 0.5]], "relaxed_in": "r²SCAN", "before_relaxation": {"source": "a calculated one from the Open Quantum Materials Database", "space_group": "P-6m2", "cell": {"a": 3.341, "c": 12.413}, "sites": [["Nb", "2g", 0, 0, 0.3579], ["Nb", "2h", "1/3", "2/3", 0.1781], ["C", "2i", "2/3", "1/3", 0.265], ["Sb", "1a", 0, 0, 0], ["S", "1d", "1/3", "2/3", 0.5]]}}, "notes_on_the_results": {"notes": ["Through its 3 C and 3 S, Nb1 shares a face with 1 Nb, edges with 9 Nb, and corners with 9 Nb (Nb–C/S–Nb 137 to 179°). Through its 3 C, Nb2 shares edges with 3 Nb, and corners with 9 Nb (Nb–C–Nb 99 to 179°). That count leaves out Sb.", "The formation energy is relative to bcc Nb, graphite, rhombohedral Sb and orthorhombic S₈.", "No lower state came from starting with parallel spins."]}, "run_times": {"relaxation_and_ground_state": ["The learned potential PET-MAD, first guess at the structure, which DFT may not use (8 atoms): 12 s on 4 vCPUs (AMD EPYC).", "r²SCAN single point, 5 runs (8 atoms): from 8 s (363 k-points, light settings) to 19 s (900 k-points) on 4 vCPUs (AMD EPYC), summing to 70 s.", "r²SCAN relaxation (8 atoms, 363 k-points, 5 steps): 19 s on 4 vCPUs (AMD EPYC).", "r²SCAN relaxation (8 atoms, 900 k-points, 5 steps): 13 s on 16 vCPUs (AMD EPYC).", "r²SCAN single point with band energies (8 atoms, 576 k-points, bands at 184 k-points): 23 s on 4 vCPUs (AMD EPYC).", "r²SCAN single point with density of states (8 atoms, 243 k-points, 1,944-point k-mesh for the density of states): 22 s on 4 vCPUs (AMD EPYC).", "r²SCAN+SOC single point with density of states (8 atoms, 243 k-points, 1,944-point k-mesh for the density of states): 10 s on 16 vCPUs (AMD EPYC).", "Together these used 16 vCPU-minutes."]}}